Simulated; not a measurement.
{"formula": "YAu8", "space_group": "I4/mmm", "property": "optical response and colour of a metal", "method": {"name": "r²SCAN", "program": "dft", "known_error": "In our tests on 21 metals, its reflectance near 633 nm missed the measured one by 4 percentage points in the median, but by 19 to 28 in copper, TiN and AuAl₂, and in an earlier test by 38 in VN."}, "notes": ["The spectrum is that of independent particles, without local fields or spin–orbit coupling. The free electrons' damping isn't calculated, but taken as 0.1 eV. The transitions between bands are smeared by 0.1 eV, and their lifetimes, which would smooth peaks and dips, are left out.", "A reflectance is a flat surface's at normal incidence, and the colour is that of its mirror reflection in daylight. They and ε are means over polarisations. The film is free-standing and has that mean ε, and the sunlight is AM1.5G. The sphere is far smaller than the wavelength, and a value for a range is a mean over photon energy. The dip is the lowest clear local minimum from 390 to 750 nm, and its place is only rough.", "r²SCAN puts the filled d bands of Au too high, so any transitions from them begin too low, in a true metal by some tenths of an eV.", "The lowest plasmon is taken as the first energy at which ε₁ rises through zero with an ε₂ under 2, or under 5 if that zero is sharp. The strongest peak of energy loss can lie far higher. Over 8 eV ε₁ often grazes zero, so the plasmon can be many eV wide, and another zero could have counted. Its energy hasn't been tested against measurement."], "structure": {"cell": {"a": 8.741, "c": 4.372}, "sites": [["Y", "2a", 0, 0, 0], ["Au", "8h", 0.3321, 0.3321, 0], ["Au", "8i", 0.3354, 0, 0]], "relaxed_in": "r²SCAN", "starting_structure": "a calculated one from the Alexandria database"}, "values": {"unscreened_plasma_energy_of_free_electrons_eV": 5.28, "least_unscreened_plasma_energy_over_polarisations_eV": 4.82, "polarisation_of_plasmon_and_onset": "along c", "lowest_plasmon_eV": 10.82, "interband_onset_eV": null, "reflectance_percent": {"450 nm": 39, "550 nm": 68, "633 nm": 76, "650 nm": 76}, "permittivity_at_633_nm": {"ε1": -14, "ε2": 9.5}, "dip_in_reflectance": {"wavelength_nm": 420, "reflectance_percent": 34}, "interband_ε2": {"0.5 eV": 135, "0.75 eV": 67, "1 eV": 40, "1.25 eV": 32, "1.5 eV": 19, "2 eV": 8.6, "3 eV": 7.1, "5 eV": 6.9}, "plasmonic_quality_−ε1/ε2_at_633_nm": 1.4, "colour_CIELAB": {"L*": 85, "a*": 0, "b*": 26, "C*": 26}, "sunlight_absorbed_by_an_opaque_piece_percent": 29, "daylight_through_a_10_nm_film_percent": 45, "width_of_hyperbolic_range_eV": 0.0, "absorption_of_a_small_sphere_in_water_um2_per_um3": {"400 to 700 nm": 29, "700 to 1350 nm": 3.0}, "mean_interband_ε2_from_800_to_2500_nm": 51}, "ground_state": {"method": "r²SCAN", "program": "dft", "energy_above_hull_meV_per_atom": 62, "magnetic_order": "none"}, "notes_on_the_results": {"notes": ["The free electrons' plasma energy is 5.28 eV (4.8 across c and 6.1 along c). The plasmon is given for light polarised along c, where the crystal conducts best. That polarisation's ε₁ first rises through zero at 2.69 eV, but with an ε₂ of 5.3 that is too damped to count as a plasmon. The lowest zero that is sharp, or has little loss, is the plasmon at 10.82 eV.", "Up to 8 eV, the mean ε₂ of the transitions between bands has a local peak of 9.3 at 3.5 eV. For light polarised along c, the ε₂ of the transitions between bands is already over 1 at 0.3 eV, the lowest energy that is looked at, so no onset is given. A clear window, in which it stays under 1 just above the plasmon, is looked for only where the plasmon lies under 5 eV.", "At 633 nm, depending on the polarisation, it reflects 74% across c and 80% along c, a contrast of 6 points.", "Between 0.5 and 5 eV, a small sphere of it in water absorbs with its most prominent peak at 2.47 eV, where its cross-section for each volume is 46 μm² per μm³ and ε is −3.3 + 4.4i for the polarisation that absorbs most. By 5 eV that cross-section has risen further, to 73. The sphere's plasmon needs ε₁ near −3.5 and a small ε₂.", "From 6.36 eV to 7.14 eV, ε₁ is negative for one polarisation and positive for another, and that is the widest of several such stretches. But to count as hyperbolic it has to be larger in size than ε₂ in both, and no such range is 0.05 eV wide. Within that stretch it comes nearest at 6.78 eV, where ε is −0.56 + 4.7i across c and 0.57 + 4.7i along c."]}, "run_times": {"this_property": ["r²SCAN single point with independent-particle optics (9 atoms, 360 k-points, 138 bands, k·p interpolation between the k-points): 1.8 min on 4 vCPUs (Intel Xeon)."]}}